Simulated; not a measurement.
{"material": "AlN with B on 8.33% of the cation sites, as a (0001) film at 0% biaxial strain", "series": ["AlN with 4 X on cation sites, in a cell of 48 formula units, as a film at 0% strain: the element X changes", "AlN with n B on cation sites, in a cell of 48 formula units, as a film at 0% strain: the number n changes", "Wurtzites with 4 B on cation sites, in a cell of 48 formula units, as a film at 0% strain: the host changes", "AlN with 4 B on cation sites, in a cell of 48 formula units, as a film: the strain changes"], "method": "Plane-wave PAW DFT in our DFT code, with static nuclei, in a neutral periodic cell of 48 formula units, Al44B4N48. Structures were searched with the learned potential PET-MAD, which also proposed the steps, and relaxed on r²SCAN+rVV10's forces at the k-point (¼, ¼, ¼). Values in r²SCAN, PBEsol and LDA are each relaxed again in that functional, on its own lattice, and HSE06's are single points on the r²SCAN+rVV10 structures. Energies, gaps and charges are taken on four k-points that include Γ, after a search for lower electronic states, which also tries spin in the main method, and in the others if the gap is narrow. A gap is between the last filled and the first empty level there, a defect's included. The smooth cutoff is centred at 570 eV, or 510 eV in HSE06. The film is a bulk cell with no surfaces, whose plane is held at this strain from the same composition's stress-free wurtzite phase (positive is tensile). Its height is free. The cations are in one fixed quasi-random arrangement. Coordinations are Hoppe's effective ones, with their weighted bond lengths. The layered structure is the wurtzite's own cell, relaxed with each column's mean buckling held at zero, so it needn't be a minimum. Two cells' levels are lined up by the mean electrostatic potential at their N atoms. There is no vibrational, surface or interface energy.", "known_errors": ["The checks against measurements give mean differences, for r²SCAN+rVV10 unless another method is named. Our marks were set beforehand. A value's is in brackets, and changes between compositions or stresses have to be within 50% of their size, with 80% going the right way.", "The lattice constant a, against AlScN and GaScN films: 0.8% off on 13 values (mark 1%); the changes are 31% off; 9 of 9 go the right way. This met our marks.", "The ratio c/a, against AlScN, AlBN, GaScN and ZnMgO films: 0.9% off on 20 values (mark 1.5%); the changes are 33% off; 12 of 12 go the right way. This met our marks.", "The HSE06 gap, against AlScN, AlBN, AlYN and ZnMgO films: 12% off on 13 values (mark 10%); the changes are 39% off; 7 of 8 go the right way. This missed our marks.", "The dopant's share past which rock salt is lower than wurtzite, against where it first appears in films: 33% off on 4 values (mark 25%). This missed our marks. It's 49% against 35 to 40% in AlScN, 37% against 58% in ZnMgO, and 19% against 30% in AlCrN.", "Other dopants weren't checked, nor the effects of vacancies or strain.", "VASP's r²SCAN+rVV10 differs by 1% on 7 energies (of 339 meV per formula unit on average).", "In undoped crystals, on 33 energies (of 350 meV per formula unit on average), the differences from the RPA are 3% for r²SCAN+rVV10, 5% for r²SCAN, 9% for PBEsol, 6% for LDA and 4% for HSE06.", "A doped cell's stress-free phases are searched twice, the second time harder. So a lower form may remain.", "Another quasi-random arrangement of the dopants changed 36 energies between phases by 5% on average, and 27 meV per formula unit at most."], "energy_over_the_wurtzite_phase_meV_per_formula_unit": {"layered hexagonal (held flat)": {"r²SCAN+rVV10": 399.9, "r²SCAN": 400.1, "PBEsol": 373.6, "LDA": 385.6, "HSE06": 395.6, "methods_agree_on_the_sign": "yes"}}, "lowest_of_these": {"r²SCAN+rVV10": "wurtzite", "r²SCAN": "wurtzite", "PBEsol": "wurtzite", "LDA": "wurtzite", "HSE06": "wurtzite"}, "changes": {"from": "AlN with B on 8.33% of the cation sites, stress-free", "the layered hexagonal (held flat) phase's energy over the wurtzite phase's, in meV per formula unit": {"r²SCAN+rVV10": 128.6, "r²SCAN": 121.9, "PBEsol": 129.8, "LDA": 139.5, "HSE06": 124.3, "methods_agree_on_the_sign": "yes"}, "the wurtzite phase's gap, in eV": {"r²SCAN+rVV10": 0.0, "r²SCAN": 0.0, "PBEsol": 0.0, "LDA": 0.0, "HSE06": 0.0, "methods_agree_on_the_sign": "too close to tell"}, "the wurtzite phase's last filled and first empty levels, in eV": {"HSE06": [0.0, 0.0]}}, "phases": {"wurtzite": {"search": "PET-MAD relaxed 17 starts, of which 17 kept this phase, and r²SCAN+rVV10 refined 1.", "r²SCAN+rVV10": {"a_A": 3.061, "c_A": 4.906, "c_over_a": 1.603, "mean_u": 0.3816, "least_and_most_buckling_of_a_column_A": [0.53, 0.71], "volume_per_cation_site_A3": 19.91, "by_element": {"Al": {"coordination": 4.0, "bond_A": 1.883, "bader_charge_e": 2.5}, "B": {"coordination": 4.0, "bond_A": 1.66, "bader_charge_e": 2.19}, "N": {"coordination": 3.8, "bond_A": 1.851, "bader_charge_e": -2.47}}, "mean_stress_in_the_plane_GPa": -0.1}, "r²SCAN": {"a_A": 3.065, "c_A": 4.913}, "PBEsol": {"a_A": 3.069, "c_A": 4.914}, "LDA": {"a_A": 3.046, "c_A": 4.876}, "gap_eV": {"r²SCAN+rVV10": 4.94, "r²SCAN": 4.95, "PBEsol": 4.16, "LDA": 4.45, "HSE06": 5.69}}, "layered hexagonal (held flat)": {"r²SCAN+rVV10": {"a_A": 3.061, "c_A": 4.568, "c_over_a": 1.492, "mean_u": 0.5, "least_and_most_buckling_of_a_column_A": [0.0, 0.0], "volume_per_cation_site_A3": 18.54, "by_element": {"Al": {"coordination": 3.5, "bond_A": 1.821, "bader_charge_e": 2.52}, "B": {"coordination": 3.0, "bond_A": 1.488, "bader_charge_e": 2.31}, "N": {"coordination": 3.0, "bond_A": 1.75, "bader_charge_e": -2.5}}, "mean_stress_in_the_plane_GPa": -26.2}, "r²SCAN": {"a_A": 3.065, "c_A": 4.596}, "PBEsol": {"a_A": 3.069, "c_A": 4.562}, "LDA": {"a_A": 3.046, "c_A": 4.505}, "gap_eV": {"r²SCAN+rVV10": 4.18, "r²SCAN": 4.19, "PBEsol": 3.49, "LDA": 3.73, "HSE06": 4.9}, "last_filled_and_first_empty_levels'_shifts_from_the_wurtzite_phase_eV": {"HSE06": [1.05, 0.26]}}}, "r²SCAN+rVV10_structure_of_the_wurtzite_phase": {"cell_A": [[9.184, 0.0, 0.0], [0.0, 10.605, 0.0], [0.0, 0.0, 9.813]], "fractional_positions": {"Al": "0.0007 0.9979 0.0005; 0.1682 0.2500 0.0001; 0.9991 0.1669 0.2499; 0.1729 0.4175 0.2546; 0.0049 0.0008 0.5004; 0.1725 0.2473 0.5007; 0.9997 0.1659 0.7514; 0.1727 0.4158 0.7437; 0.0014 0.4994 0.0005; 0.1691 0.7503 0.9996; 0.9971 0.6666 0.2503; 0.1722 0.9175 0.2556; 0.0064 0.5020 0.5009; 0.1739 0.7471 0.5013; 0.9990 0.6670 0.7512; 0.1703 0.9166 0.7437; 0.3341 0.9996 0.9985; 0.4986 0.2541 0.9932; 0.3368 0.1633 0.2535; 0.4971 0.4234 0.2526; 0.4941 0.2538 0.5044; 0.3355 0.1695 0.7451; 0.3346 0.4992 0.9922; 0.5020 0.7485 0.0039; 0.3379 0.6601 0.2544; 0.4995 0.9146 0.2550; 0.4962 0.7475 0.4947; 0.3388 0.6604 0.7442; 0.4983 0.9163 0.7440; 0.6647 0.0002 0.0000; 0.8327 0.2514 0.0012; 0.6648 0.1699 0.2501; 0.8306 0.4237 0.2514; 0.6598 0.0035 0.5006; 0.8333 0.2524 0.5007; 0.6647 0.1726 0.7508; 0.8279 0.4173 0.7499; 0.6623 0.5028 0.9986; 0.8282 0.7475 0.0048; 0.8283 0.9132 0.2515; 0.6564 0.5016 0.4983; 0.8305 0.7491 0.4948; 0.6616 0.6625 0.7493; 0.8306 0.9151 0.7493", "B": "0.3351 0.9994 0.5044; 0.5001 0.4171 0.7452; 0.3400 0.4950 0.5052; 0.6646 0.6667 0.2542", "N": "0.9998 0.9958 0.1942; 0.1695 0.2492 0.1942; 0.0013 0.1692 0.4410; 0.1883 0.4225 0.4507; 0.9992 0.9983 0.6914; 0.1659 0.2483 0.6904; 0.9997 0.1662 0.9438; 0.1671 0.4162 0.9363; 0.0034 0.4989 0.1937; 0.1703 0.7499 0.1943; 0.0026 0.6699 0.4408; 0.1875 0.9229 0.4498; 0.9998 0.4999 0.6919; 0.1692 0.7465 0.6917; 0.9988 0.6680 0.9446; 0.1683 0.9169 0.9368; 0.3362 0.9982 0.1881; 0.4996 0.2563 0.1886; 0.3361 0.1477 0.4486; 0.4791 0.4233 0.4441; 0.3355 0.0026 0.6713; 0.5000 0.2697 0.6967; 0.3338 0.1655 0.9371; 0.4990 0.4189 0.9169; 0.3338 0.4993 0.1825; 0.5163 0.7414 0.2012; 0.3343 0.6441 0.4491; 0.4805 0.9232 0.4481; 0.3515 0.4900 0.6785; 0.5013 0.7494 0.6852; 0.3354 0.6666 0.9378; 0.4990 0.9149 0.9380; 0.6641 0.0012 0.1932; 0.8320 0.2542 0.1928; 0.6627 0.1721 0.4423; 0.8321 0.4211 0.4435; 0.6646 0.0042 0.6915; 0.8340 0.2507 0.6918; 0.6662 0.1676 0.9418; 0.8310 0.4187 0.9428; 0.6633 0.5184 0.1968; 0.8139 0.7401 0.1991; 0.6640 0.6675 0.4216; 0.8313 0.9190 0.4426; 0.6474 0.4915 0.6928; 0.8290 0.7461 0.6875; 0.6651 0.6670 0.9380; 0.8321 0.9148 0.9429"}}, "run_times": ["one phase's search with PET-MAD, and its r²SCAN+rVV10 relaxations in our DFT code (96 atoms): 126 s on 4 vCPUs (AMD EPYC).", "one phase's search with PET-MAD, and its r²SCAN+rVV10 relaxations in our DFT code (96 atoms): 102 s on 8 vCPUs (AMD EPYC).", "one phase's r²SCAN+rVV10 relaxations in our DFT code as a clamped film, with starts and steps from PET-MAD (96 atoms): 129 s on 4 vCPUs (AMD EPYC).", "one route's r²SCAN+rVV10 relaxations and elastic bands in our DFT code, with starts and steps from PET-MAD (96 atoms): 354 s on 8 vCPUs (AMD EPYC).", "r²SCAN+rVV10 single points in our DFT code, with a search for lower electronic states and Bader charges (96 atoms): 149 s on 16 vCPUs (AMD EPYC).", "the phases, bands and saddle relaxed again in r²SCAN, in our DFT code, with steps from PET-MAD (96 atoms): 420 s on 8 vCPUs (AMD EPYC).", "r²SCAN single points in our DFT code, with a search for lower electronic states (96 atoms): 34 s on 16 vCPUs (AMD EPYC).", "the phases, bands and saddle relaxed again in PBEsol, in our DFT code, with steps from PET-MAD (96 atoms): 344 s on 8 vCPUs (AMD EPYC).", "PBEsol single points in our DFT code, with a search for lower electronic states (96 atoms): 29 s on 16 vCPUs (AMD EPYC).", "the phases, bands and saddle relaxed again in LDA, in our DFT code, with steps from PET-MAD (96 atoms): 535 s on 8 vCPUs (AMD EPYC).", "LDA single points in our DFT code, with a search for lower electronic states (96 atoms): 25 s on 16 vCPUs (AMD EPYC).", "HSE06 single points in our DFT code, with a search for lower electronic states (96 atoms): 31 s on one H200."]}